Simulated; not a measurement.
{"formula": "CoAu2Sn4", "space_group": "C2/m", "property": "Mössbauer parameters", "of": {"nucleus": "119Sn"}, "method": {"name": "r²SCAN", "program": "dft", "known_error": "In our tests its isomer shifts missed 27 measured ones by 0.12 mm/s on average, and its splittings were typically a quarter off, and too large for tin(II)."}, "notes": ["The parameters are for atoms at rest. Velocities are for the γ ray of 23.87 keV. The splitting has the sign of eQVzz, for the excited level's tabulated quadrupole moment Q of −132 mb (Stone, IAEA, INDC(NDS)-0833, 2021). A site's number counts its element's sites in the structure's order.", "The hyperfine field rests on the calculated magnetic order, leaves out its orbital and dipolar parts, and isn't given as a value. At Sb in Pd₂MnSb it was 15% too large (Phys. Rev. C 13, OSTI 7362589).", "The isomer shift is against CaSnO₃ or SnO₂, from the density at the nucleus by a straight line that is fitted to the measured shifts of 27 sites. How well it ranks similar crystals hasn't been tested.", "Spin–orbit coupling is left out, which can move the gradients at and beside Au and Sn. In our tests it moved some heavy elements' by next to nothing, and Bi's in Bi₂Se₃ by over half.", "The gradients are those of the magnetic state, whose order, uneven filling of the orbitals or slight distortion can give a site a gradient or an asymmetry that the structure's symmetry forbids.", "The remaining notes are on the crystal's structure and ground state.", "r²SCAN puts the magnetic metals Cr, Fe and Co too low in energy beside many of their compounds, so one that has been made can seem unstable, most of all where that element is among its competing phases. r²SCAN puts grey tin, the reference for Sn, about 0.1 eV per atom too far below white tin, the metal (against the real difference in Mehl et al., arXiv:2010.07168). So a metal's formation energy can be about 0.1 eV too high for each Sn atom, as our fit to measured intermetallics also finds, with a wide scatter. That changes its energy above the hull only where elemental Sn is a competing phase.", "r²SCAN can give a metal moments that are too large, or that the real one lacks, and can choose the wrong order."], "structure": {"cell": {"a": 12.861, "b": 4.123, "c": 6.731, "beta": 121.55}, "sites": [["Co", "2a", 0, 0, 0], ["Au", "4i", 0.2542, 0, 0.2574], ["Sn", "4i", 0.1036, 0, 0.448], ["Sn", "4i", 0.3923, 0, 0.0516]], "relaxed_in": "r²SCAN", "starting_structure": "a calculated one from the Alexandria database"}, "values": {"sites": {"Sn1": {"isomer_shift_mm_per_s": 2.18, "quadrupole_splitting_mm_per_s": 1.19, "Vzz_1e21_V_per_m2": -14.0, "asymmetry": 0.38, "Vzz_axis": "towards a neighbouring Co", "contact_hyperfine_field_T": null}, "Sn2": {"isomer_shift_mm_per_s": 2.15, "quadrupole_splitting_mm_per_s": -1.71, "Vzz_1e21_V_per_m2": 19.8, "asymmetry": 0.5, "Vzz_axis": "at 86° to its shortest bond (to Co)", "contact_hyperfine_field_T": null}}, "mean_isomer_shift_mm_per_s": 2.16}, "ground_state": {"method": "r²SCAN", "program": "dft", "energy_above_hull_meV_per_atom": 27, "magnetic_order": "ferromagnetic"}, "notes_on_the_results": {"notes": ["At Sn1 the calculation gives a contact hyperfine field of +1.9 T, counted as positive along the crystal's net spin moment.", "At Sn2 the calculation gives a contact hyperfine field of +5.1 T, counted as positive along the crystal's net spin moment.", "By Löwdin's projections, Sn1's valence shell holds 1.60 s and 2.67 p electrons, of which the p orbital along the axis of Vzz holds 0.97 electrons, and the two across it 0.85 each on average; Sn2's valence shell holds 1.60 s and 2.63 p electrons, of which the p orbital along the axis of Vzz holds 0.74 electrons, and the two across it 0.94 each on average. These counts move charge from anions to cations, so they compare only between sites with like neighbours, and to about 0.03 electron. In our tests an imbalance of under 0.2 electron followed the gradient poorly. In a few test crystals an s electron was worth about +3.6 mm/s of shift, and a p electron −0.4."]}, "run_times": {"this_property": ["r²SCAN single point with electric field gradients, 2 runs (7 atoms, spin-polarised): 84 s (1,296 k-points) and 3.1 min (2,560 k-points) on 16 vCPUs (AMD EPYC).", "r²SCAN single point (7 atoms, 640 k-points, spin-polarised): 80 s on 16 vCPUs (AMD EPYC).", "Together these used 93 vCPU-minutes."]}}